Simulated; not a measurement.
{"formula": "Ba3MgRuIrO9", "space_group": "P-3m1", "property": "a calculation that gave no result", "of": {"calculation": "a core-hole calculation", "settings": {"element": "Ru", "functional": "hse06"}}, "method": {"name": "a core-hole calculation in HSE06, for the crystal as relaxed in r²SCAN", "program": "dft"}, "notes": ["The remaining notes are on the crystal's structure and ground state.", "With spin–orbit coupling a gap in r²SCAN is usually too narrow, so it needn't be nearer the real one than the gap without.", "The magnetic orders were compared without spin–orbit coupling, which is strong on Ru and Ir, and can change which is lowest.", "r²SCAN can choose the wrong magnetic order, or give one to a crystal that really has none."], "caution": "The crystal's structure or ground state is in some doubt; see the notes after the results.", "structure": {"cell": {"a": 5.773, "c": 14.212}, "sites": [["Ba", "2c", 0, 0, 0.2488], ["Ba", "2d", "1/3", "2/3", 0.0883], ["Ba", "2d", "1/3", "2/3", 0.41], ["Mg", "1a", 0, 0, 0], ["Mg", "1b", 0, 0, 0.5], ["Ru", "2d", "1/3", "2/3", 0.6531], ["Ir", "2d", "1/3", "2/3", 0.8448], ["O", "6i", 0.1717, 0.8283, 0.583], ["O", "6i", 0.1709, 0.8291, 0.9181], ["O", "6i", 0.484, 0.516, 0.7498]], "relaxed_in": "r²SCAN", "starting_structure": "a calculated one from the Materials Project"}, "ground_state": {"method": "r²SCAN", "program": "dft", "energy_above_hull_meV_per_atom": 3, "magnetic_order": "antiferromagnetic"}, "notes_on_the_results": {"notes": ["The supercell needed more memory than a run is given here.", "The remaining notes are on the crystal's structure and ground state.", "In its magnetic order, a distortion strains the crystal by up to 0.4% and shifts atoms by up to 0.02 Å, which is averaged out in the structure that is given.", "Without a U, the gap in r²SCAN of a compound with moments on an open d shell can be several times too narrow."]}, "run_times": {"this_calculation": ["HSE06 single point (60 atoms, 12 k-points, spin-polarised): 3.2 min on 16 vCPUs (AMD EPYC).", "PBEsol+U DFPT permittivity and Born charges with their ground state (60 atoms, 36 k-points, further k-points of its own for the field's response, spin-polarised): 15 min on 16 vCPUs (AMD EPYC).", "pydefect, image-charge correction: 3 s on 4 vCPUs (AMD EPYC).", "HSE06 ΔSCF core-level binding energy from a ground state and a core-hole run, out of memory (120 atoms, 6 k-points, spin-polarised): 61 s on 32 vCPUs (Intel Xeon).", "Together these used 5.4 vCPU-hours."]}}